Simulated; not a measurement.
{"formula": "Fe6Si", "space_group": "R-3m", "property": "surface energy and work function", "of": {"face": "(0 0 0 1)", "terminations": ["half a plane of Fe, with Si at 0.83 Å beneath it as cut", "half a plane of Fe, with Fe at 0.77 Å, Fe at 1.64 Å, Fe at 2.43 Å and Fe at 3.29 Å beneath it as cut"]}, "method": {"name": "r²SCAN on a slab", "program": "dft", "known_error": "In our r²SCAN tests on four faces of Fe and Ni, work functions were 0.25 to 1.0 eV too low, and Fe's mean surface energy matched measurement; other magnets' are untested."}, "notes": ["The slab was started in the crystal's magnetic order, and no other was tried at the face.", "The surface stress is rough: in our test on one face of a metal, it went from 0.8 to 1.9 N/m with the mesh and the thickness.", "The moments are sizes, for each element's outermost atoms, however deep those lie. Each is within a sphere whose radius is about 0.4 of its atom's shortest bond, so a change in that bond at the face changes the value by that alone.", "The cut leaves half of one plane on each side, and a face that ends in a whole plane can have very different values.", "The cut breaks 46.3 Fe–Fe (2.43 to 2.86 Å) and 39.2 Fe–Si (2.47 to 2.82 Å) bonds per nm², for the two new faces together.", "The slab's two sides differ, so its energy and stress are their means, and any pair of numbers is in the order of the terminations.", "The slab is bare and stoichiometric. A learned potential (PET-OMat) chose its cut and starting positions, from which r²SCAN relaxed it, with its middle held. A reconstruction may have been missed, and no other thickness was tried.", "The remaining notes are on the crystal's structure and ground state.", "r²SCAN puts the magnetic metals Cr, Fe and Co too low in energy beside many of their compounds, so one that has been made can seem unstable, most of all where that element is among its competing phases.", "r²SCAN can give a metal moments that are too large, or that the real one lacks, and can choose the wrong order."], "structure": {"cell": {"a": 4.026, "c": 17.177}, "sites": [["Fe", "6c", 0, 0, 0.1437], ["Fe", "6c", 0, 0, 0.285], ["Fe", "6c", 0, 0, 0.4267], ["Si", "3a", 0, 0, 0]], "relaxed_in": "r²SCAN", "starting_structure": "a guess, made by putting other elements into another crystal's structure, and relaxing or resizing it with learned potentials", "slab": {"atoms": 28, "thickness_A": 11.5, "surface_cell": {"a": 4.03, "b": 6.97, "gamma": 90.0}}}, "values": {"mean_surface_energy_J_per_m2": 2.37, "work_function_eV": [4.12, 3.87], "mean_tensile_surface_stress_averaged_over_directions_N_per_m": 1.7, "outer_atoms_move_out_from_slab_middle_A": [{"Fe": -0.21}, {"Fe": -0.16}], "moment_within_spheres_of_topmost_atoms_μB": [{"Fe": 2.72}, {"Fe": 3.02}], "their_moment_within_spheres_in_the_crystal_μB": [{"Fe": 2.44}, {"Fe": 2.44}]}, "ground_state": {"method": "r²SCAN", "program": "dft", "energy_above_hull_meV_per_atom": 3, "magnetic_order": "ferromagnetic"}, "notes_on_the_results": {"notes": ["Another cut of this face gives 2.45 J/m², as the mean of its two sides.", "Another cut of this face gives 2.36 J/m²."]}, "run_times": {"this_property": ["The learned potential PET-OMat, first guess at the structure, which DFT may not use (7 atoms): 9 s on 4 vCPUs (Intel Xeon).", "The learned potential PET-OMat, screening and relaxations of candidate slabs, 3 runs (at most 96 atoms): from 29 s (1 face) to 1.9 min (16 faces) on 16 vCPUs, summing to 3.0 min.", "r²SCAN relaxation in a fixed cell, 7 runs (spin-polarised, cell with vacuum): from 20 s (14 atoms, 81 k-points, 5 steps) to 6.5 min (56 atoms, 30 k-points, 5 steps) on 16 vCPUs, summing to 17 min.", "r²SCAN single point, 13 runs (spin-polarised): from 16 s (14 atoms, 196 k-points, cell with vacuum) to 6.3 min (56 atoms, 63 k-points, cell with vacuum) on 16 vCPUs, summing to 25 min.", "Together these used 12 vCPU-hours.", "These runs were for 7 cuts of its faces together."]}}